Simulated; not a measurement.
{"film": "amorphous Y₂Si₂O₇", "guest": "Na", "method": "Plane-wave PAW DFT in our DFT code, at Γ, in fixed periodic cells with one added atom of the guest. Many starts were proposed by a learned potential, and r²SCAN found every structure here, with a cutoff of 330 eV, coarse grids and a held total spin. Energies are single points at those structures, with a free spin and the program's search for lower electronic states, in r²SCAN, r²SCAN+rVV10 and PBEsol at 570 eV, and in HSE06 and DD-PBE0 at 510 eV. (The cutoffs are smooth, and the program's warnings quote their upper ends, 10% higher.) Another method may prefer another site, spin or path than r²SCAN's. DD-PBE0 is PBE0 with 1/ε∞ of exact exchange, here 0.32. A full shell with a wide gap was tested for a magnetic state only in r²SCAN. There is no spin–orbit coupling, and no thermal or zero-point term. A cell's highest filled and lowest empty Kohn–Sham levels are given where they lie at the guest, shifted for its images, which can put them outside the gap.", "cells": "The film is modelled by 5 periodic cells, with no surface, which were chosen from 8 for a low energy and a wide gap. They were quenched from the melt, with springs to keep hot anions from pairing: 5 by the learned potential NEP89, under 1 GPa, at a median of about 9 K/ps. The learned potential PET-MAD-S 1.6 then annealed each briefly and kept whichever of 210 or more local disturbances lowered it, and r²SCAN+rVV10 relaxed it to zero stress. This record uses 2 of them.", "check_against_measurements": "We found no measured energy of solution or charge level to check these against. Ten ions' bonds in silica, two silicate glasses and As₂Se₃ were a mean of 3.7% from those in X-ray absorption, and mostly too long, which missed our mark of 3%. The measured ions have compensating charges nearby, which these lack, and six are in a glass of another composition.", "known_errors": "Cells scatter by a median 0.14 eV, and in 10 trials another seed's first search moved the stablest energy by a mean of 0.15 eV (each about 6% of a typical one), and at worst by 0.65 eV. In cells four times as large, 9 energies at charge +1 moved by a mean of 0.02 eV (about 1%), 16 at +2 by 0.10 eV (2%), and 10 at higher charges by 0.25 eV (5%), and at worst by 0.53 eV. About a tenth of charged sites have a potential that is centred away from the guest, and can be further off. VASP's r²SCAN, at the same structures, differed from 21 energies of solution by a mean of 0.04 eV (1.5%). A search twice as hard found a site over 0.1 eV lower for 16 of 81 charges, and ended that much higher for 3. Real films have rarer and deeper sites, and other defects, than a few small cells do, and their density may differ.", "film_alone": {"atoms_in_a_cell": {"O": 70, "Si": 20, "Y": 20}, "density_g_per_cm3": 4.04, "r²SCAN_permittivity_at_Γ_as_a_median_of_three_cells": {"static": 10.99, "optical": 3.09}, "gap_at_Γ_eV": {"r²SCAN": 4.9, "r²SCAN+rVV10": 4.79, "PBEsol": 4.26, "HSE06": 6.02, "DD-PBE0": 7.46}}, "definitions": "An energy of solution is that of moving one atom from its own crystal (bcc Na, relaxed in each semilocal method on a dense mesh), or from the vacuum, to the lowest site found in a cell. Any electrons go to or from the middle of that method's gap. A real contact sets another Fermi level, and each eV higher adds the charge × 1 eV, so a negative energy needn't mean that the metal dissolves. A charge is the whole cell's, and needn't be the guest's oxidation state. Its images are corrected by Kumagai and Oba's scheme. Charges from 0 to +1 were tried. A learned potential relaxed over 100 starts in a cell, in its voids and its bonds, and at each charge r²SCAN relaxed the lowest few and some others. The guest replaces no atom, so a slow reaction with the film could end lower. A charge has values only if r²SCAN leaves no loose electron, hole or spin in the film in at least half of the cells, though the film's own bonds may take up or give a pair of electrons. A level under 0 or over the gap lies in a band. Two of the film's atoms count as bonded up to 0.33 Å over their covalent radii's sum, unless both are Si, Ge, B or P and they share two or more N, O or C neighbours. A bond is listed as broken or made only if their distance also changes by over 0.5 Å, and a metal's contacts with metals, Si or Ge aren't listed.", "stablest_charge_at_mid-gap": {"r²SCAN": "+1", "r²SCAN+rVV10": "+1", "PBEsol": "+1", "HSE06": "+1", "DD-PBE0": "+1"}, "its_mean_energy_of_solution_eV": {"from_its_crystal": {"r²SCAN": -2.0, "r²SCAN+rVV10": -2.16, "PBEsol": -1.83}, "from_the_free_atom": {"r²SCAN": -3.08, "r²SCAN+rVV10": -3.29, "PBEsol": -2.98, "HSE06": -3.1, "DD-PBE0": -3.27}}, "references'_moments_μB": {"the_free_atom": 1.0}, "methods_agree_on": {"the_sign_from_its_crystal": true, "the_sign_from_the_free_atom": true}, "by_charge": {"+1": {"mean_from_its_crystal_eV": {"r²SCAN": -2.0, "r²SCAN+rVV10": -2.16, "PBEsol": -1.83}, "mean_from_the_free_atom_eV": {"r²SCAN": -3.08, "r²SCAN+rVV10": -3.29, "PBEsol": -2.98, "HSE06": -3.1, "DD-PBE0": -3.27}, "r²SCAN_lowest_sites": {"cell 1": {"from_its_crystal_eV": -1.95, "charge_correction_in_that_eV": 0.16, "film's_bonds_changed": "none", "neighbours_Å": "O 2.21, O 2.45, O 2.52, O 2.62, O 2.77, O 2.84, Y 3.18", "guest's_Bader_charge_e": 0.9, "cell's_moment_μB": 0, "atoms_within_3.6_Å_of_the_guest_xyz": "O -1.91 1.11 -0.02; O 0.43 1.21 -2.09; O 2.32 0.73 0.66; O 0.32 2.35 1.13; O 0.99 -1.47 -2.13; O 0.51 -0.80 2.68; Y 2.62 -0.04 -1.79; Si 1.91 2.16 1.35; O -1.95 -0.41 -2.60; Si -0.09 -2.28 2.39; Si -2.62 1.61 1.31; Y -2.05 1.75 -2.09; O 0.67 -3.17 1.22; O -2.26 0.64 2.55; O -1.67 -2.26 2.07; Y -0.23 1.27 3.26"}, "cell 2": {"from_its_crystal_eV": -2.05, "charge_correction_in_that_eV": 0.13, "film's_bonds_changed": {"broken": {"Y–O": 12, "Si–O": 2}, "made": {"Y–O": 12, "Si–O": 2}}, "neighbours_Å": "O 2.35, O 2.47, O 2.49, O 2.52, O 2.52, O 2.70, O 2.84", "guest's_Bader_charge_e": 0.89, "cell's_moment_μB": 0, "atoms_within_3.6_Å_of_the_guest_xyz": "O -1.52 -1.54 0.89; O 1.30 1.56 1.42; O -1.36 1.93 -0.78; O 0.38 -1.66 -1.86; O 1.14 -1.35 1.80; O 1.34 2.05 -1.13; O -2.15 -0.92 -1.60; Si -2.77 -1.12 -0.01; Si 2.25 2.12 0.28; O 2.70 -0.95 -1.27; Si -0.13 2.82 -1.37; Si -1.12 -1.89 -2.52; O -1.89 1.74 2.37; O -3.51 0.30 0.25; Y 3.20 -1.30 0.91; Si 1.93 -1.93 -2.30"}}}}, "charges_with_no_value": {"0": "In r²SCAN an electron lies in the film, away from the guest, in most or all of the cells."}, "doubts": ["Some of these results are doubtful; see the notes after them."], "notes_on_the_results": {"doubts": ["At charge +1 in cell 2, the film ends 0.43 eV lower in r²SCAN once the guest is taken out again, and that gain isn't counted."]}, "run_times": ["the guest's starting places, by geometry alone, 2 runs: 18 s each on 4 vCPUs (Intel Xeon).", "relaxations with a learned potential, and not DFT, 8 runs (111 atoms): 8 to 42 s each on one shared H100.", "relaxations at each charge, in r²SCAN at the searches' cutoff, in our DFT code, 2 runs (111 atoms): 702 to 1,183 s each on 8 vCPUs (AMD EPYC 9755, Intel Xeon).", "single points in r²SCAN, then r²SCAN+rVV10, then PBEsol, with the search for lower states, in our DFT code, 4 runs (110 to 111 atoms): 103 to 345 s each on 8 vCPUs (AMD EPYC, Intel Xeon).", "single points in HSE06, then DD-PBE0, with the search for lower states, in our DFT code, 2 runs (110 atoms): 15 to 20 s each on one H200.", "single points in HSE06, then DD-PBE0, with the search for lower states, in our DFT code, 2 runs (111 atoms): 16 s each on one H100.", "relaxations of the film with the guest taken out, in r²SCAN at the searches' cutoff, in our DFT code, 2 runs (110 atoms): 224 to 822 s each on 4 vCPUs (Intel Xeon).", "relaxations at each charge, in r²SCAN at the searches' cutoff, in our DFT code: 6 s on 4 vCPUs (Intel Xeon).", "single points in r²SCAN, with the search for lower states, in our DFT code (110 atoms): 112 s on 8 vCPUs (Intel Xeon).", "the free atom in r²SCAN, in our DFT code (1 atoms): 24 s on 8 vCPUs (AMD EPYC).", "the free atom in r²SCAN+rVV10, in our DFT code (1 atoms): 30 s on 8 vCPUs (AMD EPYC).", "the free atom in PBEsol, in our DFT code (1 atoms): 10 s on 8 vCPUs (AMD EPYC).", "the free atom in HSE06, in our DFT code (1 atoms): 23 s on 8 vCPUs (AMD EPYC).", "the free atom in DD-PBE0, in our DFT code (1 atoms): 31 s on 8 vCPUs (AMD EPYC).", "the guest's own crystal, relaxed in r²SCAN, in our DFT code (1 atoms): 10 s on 8 vCPUs (AMD EPYC).", "the guest's own crystal, relaxed in r²SCAN+rVV10, in our DFT code (1 atoms): 10 s on 8 vCPUs (AMD EPYC).", "the guest's own crystal, relaxed in PBEsol, in our DFT code (1 atoms): 8 s on 8 vCPUs (AMD EPYC)."]}